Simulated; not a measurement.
{"formula": "MnFe5", "space_group": "Cmmm", "property": "magnetocrystalline anisotropy and orbital moments", "method": {"name": "r²SCAN with spin–orbit coupling, in the projected form, by second variation, summed by tetrahedra", "program": "dft", "known_error": "On 20 ferromagnetic metals in our tests, given their measured structures and orders, it had the measured easy direction for 16 and the anisotropy constant within a factor of two for 10, but another order can reverse its sign. r²SCAN has no unique form for spins that can tilt. On 60 random magnets with small cells, in the DFT code but with smearing, older PAW data and coarser k-meshes, the spin–orbit part in its multicollinear form, which we trust less, differed from the projected form's by a median of 21%, and had the other sign for 6. In the projected form, second variation came within 10% of self-consistent runs for 56 of the 58 of those that had both."}, "notes": ["These values belong to the calculated collinear order, which may well not be the real one, and another order would have others.", "The anisotropy field is 2K/M, the magnetic hardness is √(K/μ₀M²), and the bound on the energy product is for a coercivity as large as that field.", "The anisotropy is for 0 K, and includes the dipolar energy. We haven't tested the orbital moments against measurements.", "An element's sites are numbered as they come in the structure.", "The remaining notes are on the crystal's structure and ground state.", "r²SCAN puts the magnetic metals Cr, Fe and Co too low in energy beside many of their compounds, so one that has been made can seem unstable, most of all where that element is among its competing phases.", "r²SCAN can give a metal moments that are too large, or that the real one lacks, and can choose the wrong order."], "values": {"anisotropy_constant_MJ_per_m3": 0.16, "anisotropy_energy_meV_per_magnetic_atom": 0.012, "easy_axis": "a", "hard_axis": "c", "direction_is_clear_of_the_k_point_error": true, "anisotropy_field_T": 0.15, "magnetic_hardness_parameter": 0.17, "bound_on_the_energy_product_kJ_per_m3": 299, "spin_magnetisation_T": 2.68, "orbital_moments_μB": {"spins along a": {"Mn": -0.002, "Fe1": 0.046, "Fe2": 0.046, "Fe3": 0.046}, "spins along b": {"Mn": -0.003, "Fe1": 0.042, "Fe2": 0.045, "Fe3": 0.048}}}, "structure": {"cell": {"a": 4.102, "b": 12.283, "c": 2.924}, "sites": [["Mn", "2a", 0, 0, 0], ["Fe", "2c", 0.5, 0, 0.5], ["Fe", "4i", 0, 0.3372, 0], ["Fe", "4j", 0, 0.173, 0.5]], "relaxed_in": "r²SCAN", "starting_structure": "a calculated one from the Alexandria database"}, "ground_state": {"method": "r²SCAN", "program": "dft", "energy_above_hull_meV_per_atom": 84, "magnetic_order": "ferromagnetic"}, "notes_on_the_results": {"notes": ["Spin–orbit coupling is added to the collinear state by second variation. In r²SCAN the spin moments within atomic spheres are Mn 3.41, Fe1 2.83, Fe2 2.81, Fe3 2.94 μB. The magnetic atoms are taken to be those of Mn, Fe1, Fe2 and Fe3.", "The easiest direction is a. Spins along b cost 0.0121 meV per magnetic atom more, and along c, the hardest, 0.0171. The barrier between the first two is K = 0.158 MJ/m³, to within about 0.014 from the k-points and how they are summed.", "In meV per magnetic atom, the energy along b less that along a is made of +0.0133 from spin–orbit coupling in second variation with smearing, −0.0014 from removing the smearing and +0.0002 from the dipolar fields between the atoms (without a sample's shape). Half the change in each element's spin–orbit energy is Mn +0.0031, Fe +0.0101. That splits what two elements cause together equally between them, and would add up to the first part if second order were exact.", "Orbital moments are means over a site's atoms, projected on orthogonalised (Löwdin) atomic orbitals, in second variation, and positive where parallel to the atom's spin.", "The dipolar part is summed over the spin density of the run without spin–orbit coupling. It leaves out each atom's field on itself, taking an atom to be all the points that lie nearest to it. With touching spheres as the atoms, it would be +0.0001 meV per magnetic atom, in place of +0.0002.", "In its projected form, r²SCAN sees the spin density only along the direction that is being tested, so a tilt of the spins away from that direction has no exchange field.", "The finest k-mesh has 3,888 points. The directions' energies are summed on it by tetrahedra, which have no smearing but converge more slowly with the k-mesh. The density, the spin and orbital moments and the elements' shares have a Gaussian smearing of 0.1 eV. The PAW data and the cutoff, of 561 eV, are the defaults of the DFT code."]}, "run_times": {"this_property": ["r²SCAN single point (6 atoms, 486 k-points, spin-polarised): 31 s on 4 vCPUs (Intel Xeon).", "NumPy and SciPy, dipolar sum over the spin density: 3 s on 4 vCPUs (Intel Xeon).", "r²SCAN single point with force-theorem magnetic anisotropy, continued from the converged state (6 atoms, 486 k-points, 3,888-point k-mesh for the non-self-consistent bands, spin-polarised): 5.5 min on 4 vCPUs (Intel Xeon).", "Together these used 24 vCPU-minutes."]}}